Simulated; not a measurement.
{"formula": "Cs2Ag2SrI6", "space_group": "C2/m", "property": "relaxed structure and formation energy", "method": {"name": "r²SCAN+rVV10", "program": "our DFT code"}, "notes": ["The values with spin–orbit coupling rest on a further run, with no atom moved. All the others leave it out. In our tests on six compounds, our DFT code and VASP differed by 0.01 eV per atom on average in the coupling's effect on the formation energy.", "The hull is built from a list of measured and predicted phases of these elements, in the same method. Most of those were relaxed by a learned potential and then loosely by DFT, which in a few left the potential's cell as it was.", "In our tests the cohesive energies of 22 transition metals missed by 0.4 eV per atom on average, and a compound carries its elements' errors in proportion.", "A label such as I1 counts that element's sites, in the structure's order.", "The formation energy is relative to bcc Cs, fcc Ag, fcc Sr (ferromagnetic in r²SCAN+rVV10, unlike the real metal; the moments lower that metal by about 8 meV per Sr atom) and solid I₂.", "Our list of phases has no other structure of this formula, so none was compared.", "r²SCAN+rVV10 puts Cu's and Ag's filled d levels too high, so such a compound's gap is typically 1 to 2 eV too narrow, and can close."], "caution": "Some of these results are doubtful; see the notes after them.", "values": {"formation_energy_eV_per_atom": -1.234, "energy_above_hull_meV_per_atom": 64, "cohesive_energy_eV_per_atom": 2.92, "band_gap_eV": 2.8, "gap_is_direct": false, "least_direct_gap_eV": 2.93, "density_g_per_cm3": 4.45, "volume_Å3_per_atom": 45.16, "magnetic_order": "none", "formation_energy_with_spin_orbit_eV_per_atom": -1.22, "band_gap_with_spin_orbit_eV": 2.72, "least_direct_gap_with_spin_orbit_eV": 2.77, "dimensions_of_bonding": 3, "is_polar": false, "nearest_neighbours_Å": {"Ag–I": 2.72, "Sr–I": 3.23, "Cs–I": 3.83}, "neighbours": {"Cs": "7 I (5 at 3.83 to 3.93 and 2 at 4.42 Å) and 1 Ag at 4.35 Å [1 more I at 4.77 Å]", "Ag": "3 I (1 at 2.72 and 2 at 2.77 Å) and 1 Ag at 2.88 Å [AgI₃, with angles of 101 and 126°]", "Sr": "6 I (4 at 3.23 and 2 at 3.24 Å) [SrI₆ octahedron, angles 84 to 96°]", "I1": "1 Ag at 2.72 Å, 1 Sr at 3.24 Å and 3 Cs (1 at 3.83 and 2 at 4.42 Å)", "I2": "1 Ag at 2.77 Å, 1 Sr at 3.23 Å and 2 Cs at 3.86 and 3.93 Å"}, "lowest_mixture_of_other_formulas": [{"formula": "CsAg2I3", "space_group": "Pnma", "share_of_atoms": 0.455, "formation_energy_eV_per_atom": -0.788, "structure_is_from": "the Materials Project"}, {"formula": "CsSr2I5", "space_group": "P2_1/c", "share_of_atoms": 0.364, "formation_energy_eV_per_atom": -1.937, "structure_is_from": "the Materials Project"}, {"formula": "Cs2AgI3", "space_group": "Pnma", "share_of_atoms": 0.182, "formation_energy_eV_per_atom": -1.296, "structure_is_from": "the Materials Project"}], "energy_above_that_mixture_meV_per_atom": 64}, "structure": {"cell": {"a": 15.645, "b": 8.617, "c": 8.597, "beta": 120.99}, "sites": [["Cs", "4i", 0.246, 0, 0.7184], ["Ag", "4i", 0.4391, 0, 0.3051], ["Sr", "2a", 0, 0, 0], ["I", "4i", 0.2377, 0, 0.1563], ["I", "8j", 0.0546, 0.2509, 0.3176]], "relaxed_in": "r²SCAN+rVV10", "before_relaxation": {"source": "a calculated one from the Alexandria database", "space_group": "C2/m", "cell": {"a": 15.4, "b": 8.879, "c": 9.257, "beta": 119.82}, "sites": [["Cs", "4i", 0.2293, 0, 0.7034], ["Ag", "4i", 0.4463, 0, 0.2654], ["Sr", "2a", 0, 0, 0], ["I", "4i", 0.2414, 0, 0.1322], ["I", "8j", 0.0568, 0.2417, 0.3051]]}}, "notes_on_the_results": {"notes": ["DFT reaches this structure both by itself and after a learned potential has taken the relaxation's first steps. No distortion of lower symmetry was looked for, except any that an order of spins or orbitals brings, so the crystal may be unstable against one.", "The crystal's relaxation moved far from the starting structure.", "Through its 3 I, Ag shares corners with 3 Sr. Through its 6 I, Sr shares corners with 6 Ag. That count leaves out Cs.", "No moments survive from a start with parallel spins.", "The band gap is indirect, from the zone-boundary point k = (0, 0, 0.5) to Γ. The least direct gap lies at a point near k = (0.08, 0, −0.04). Here k is in the reciprocal axes of the conventional cell."], "on_the_method": {"known_error": "On compounds with a large volume per atom in our tests, it missed measured formation enthalpies by 0.06 eV per atom and volumes by 1.7% on average. Its competing phases and elements may have used any of our builds. Put on one zero, their energies agreed within 0.13 meV per atom in nine of ten, but about one magnetic run in fifty ended in another state."}}, "run_times": {"relaxation_and_ground_state": ["The learned potential PET-MAD, first guess at the structure, which DFT may not use (11 atoms): 13 s on 4 vCPUs (AMD EPYC).", "Our DFT code, r²SCAN+rVV10 single point, 3 runs (11 atoms): from 6 s (16 k-points) to 12 s (3×3×3 k-mesh, spin-polarised) on 4 vCPUs (AMD EPYC), summing to 30 s.", "Our DFT code, r²SCAN+rVV10 relaxation, 4 runs (11 atoms): from 5 s (16 k-points, 2 steps) to 8 s (3×3×3 k-mesh, 7 steps) on 16 vCPUs (AMD EPYC), summing to 25 s.", "Our DFT code, r²SCAN+rVV10 single point with band energies, 2 runs (11 atoms, 24 k-points): 6 s (bands at 21 k-points) and 8 s (bands at 65 k-points) on 16 vCPUs.", "Our DFT code, r²SCAN+rVV10 single point with band energies (11 atoms, 24 k-points, bands at 11 k-points): 9 s on 4 vCPUs (AMD EPYC).", "Our DFT code, r²SCAN+rVV10+SOC single point with band energies (11 atoms, 16 k-points, bands at 12 k-points): 10 s on 16 vCPUs (AMD EPYC).", "Together these used 17 vCPU-minutes."]}}